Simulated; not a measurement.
{"series": "Ions by the loss of Cp from ZrCpX3, in the gas", "what_changes": "the ligand X", "about": "These values are gathered from the members' own records, and the series may have further members that aren't given here. A pair of members is compared in the methods that have both. The methods disagree on it if two put it in opposite orders, each by more than any stated margin, and it's otherwise too close to tell if one is within that margin. Signs are counted likewise. A percentage is null where the mean size is within the margin. Agreement between methods doesn't show that they're right.", "quantities": [{"quantity": "the threshold at 0 K of dissociative attachment, with the electron on what is lost, in eV", "methods_and_checks": ["A threshold is the least energy that an electron has to bring for the parts at rest, with no barrier or resonance calculated, and a negative one means that the step gives out energy. Single points in PySCF, in a triple-zeta basis with diffuse functions (quadruple zeta for CCSD(T)), on ωB97X-D3(BJ) structures, with a shared spin–orbit shift and, unless the value is vertical, zero-point energy. A member may never have been made. Each ion has the lowest form that any start reached. Other isomers weren't searched for, and may lie lower. Thresholds of attachment aren't checked against measurements."], "members": [{"member": "e⁻ + ZrCpH3 → ZrH3 + Cp⁻ (X = H)", "ωB97M-V": 2.9, "PBE0-D3(BJ)": 2.89, "r²SCAN-D4": 2.82, "B2GP-PLYP-D3(BJ)": 3.02, "CCSD(T)": 3.01}, {"member": "e⁻ + ZrCpMe3 → ZrMe3 + Cp⁻ (X = Me)", "ωB97M-V": 2.72, "PBE0-D3(BJ)": 2.6, "r²SCAN-D4": 2.51, "B2GP-PLYP-D3(BJ)": 2.81}, {"member": "e⁻ + ZrCpF3 → ZrF3 + Cp⁻ (X = F)", "ωB97M-V": 2.41, "PBE0-D3(BJ)": 2.36, "r²SCAN-D4": 2.32, "B2GP-PLYP-D3(BJ)": 2.48}, {"member": "e⁻ + ZrCpCl3 → ZrCl3 + Cp⁻ (X = Cl)", "ωB97M-V": 2.44, "PBE0-D3(BJ)": 2.44, "r²SCAN-D4": 2.35, "B2GP-PLYP-D3(BJ)": 2.6}, {"member": "e⁻ + ZrCpBr3 → ZrBr3 + Cp⁻ (X = Br)", "ωB97M-V": 2.47, "PBE0-D3(BJ)": 2.48, "r²SCAN-D4": 2.36, "B2GP-PLYP-D3(BJ)": 2.66}, {"member": "e⁻ + ZrCp(NH2)3 → Zr(NH2)3 + Cp⁻ (X = NH2, amido)", "ωB97M-V": 2.36, "PBE0-D3(BJ)": 2.25, "r²SCAN-D4": 2.19, "B2GP-PLYP-D3(BJ)": 2.45}, {"member": "e⁻ + ZrCp(NMe2)3 → Zr(NMe2)3 + Cp⁻ (X = NMe2, dimethylamido)", "ωB97M-V": 2.41, "PBE0-D3(BJ)": 2.28, "r²SCAN-D4": 2.18, "B2GP-PLYP-D3(BJ)": 2.48}, {"member": "e⁻ + ZrCp(OH)3 → Zr(OH)3 + Cp⁻ (X = OH, hydroxo)", "ωB97M-V": 2.17, "PBE0-D3(BJ)": 2.12, "r²SCAN-D4": 2.09, "B2GP-PLYP-D3(BJ)": 2.22}], "agreement": {"margin": 0.05, "all methods": {"on_each_member's_sign": {"agree": 8, "disagree": 0}, "on_each_pair's_order": {"agree": 21, "disagree": 0, "too_close_to_tell": 7}}, "PBE0-D3(BJ) against ωB97M-V": {"on_each_member's_sign": {"agree": 8, "disagree": 0}, "on_each_pair's_order": {"agree": 22, "disagree": 0, "too_close_to_tell": 6}, "mean_difference": -0.0575, "mean_absolute_difference_as_percent_of_the_mean_size": 2.4, "mean_absolute_difference_in_changes_between_members_as_percent_of_their_mean_size": 26.4}, "r²SCAN-D4 against ωB97M-V": {"on_each_member's_sign": {"agree": 8, "disagree": 0}, "on_each_pair's_order": {"agree": 21, "disagree": 0, "too_close_to_tell": 7}, "mean_difference": -0.133, "mean_absolute_difference_as_percent_of_the_mean_size": 5.3, "mean_absolute_difference_in_changes_between_members_as_percent_of_their_mean_size": 27.5}, "B2GP-PLYP-D3(BJ) against ωB97M-V": {"on_each_member's_sign": {"agree": 8, "disagree": 0}, "on_each_pair's_order": {"agree": 22, "disagree": 0, "too_close_to_tell": 6}, "mean_difference": 0.105, "mean_absolute_difference_as_percent_of_the_mean_size": 4.2, "mean_absolute_difference_in_changes_between_members_as_percent_of_their_mean_size": 22.2}}}, {"quantity": "the threshold at 0 K of dissociative ionisation, in eV", "methods_and_checks": ["A threshold is the least energy that an electron has to bring for the parts at rest, with no barrier or resonance calculated, and a negative one means that the step gives out energy. Single points in PySCF, in a triple-zeta basis with diffuse functions (quadruple zeta for CCSD(T)), on ωB97X-D3(BJ) structures, with a shared spin–orbit shift and, unless the value is vertical, zero-point energy. A member may never have been made. Each ion has the lowest form that any start reached. Other isomers weren't searched for, and may lie lower. The check that follows covers only the members that are marked as within it. On 16 measured thresholds of dissociative ionisation (of halomethanes, three hydrides and three carbonyls), ωB97M-V is off by a mean of 0.25 eV (2.1%), which passes the limit of 3% that was set beforehand, as do its trends."], "members": [{"member": "e⁻ + ZrCpH3 → ZrH3⁺ + Cp + 2 e⁻ (X = H)", "ωB97M-V": 12.09, "PBE0-D3(BJ)": 12.08, "r²SCAN-D4": 12.02, "B2GP-PLYP-D3(BJ)": 12.29, "CCSD(T)": 12.24}, {"member": "e⁻ + ZrCpMe3 → ZrMe3⁺ + Cp + 2 e⁻ (X = Me)", "ωB97M-V": 10.78, "PBE0-D3(BJ)": 10.6, "r²SCAN-D4": 10.47, "B2GP-PLYP-D3(BJ)": 10.92}, {"member": "e⁻ + ZrCpF3 → ZrF3⁺ + Cp + 2 e⁻ (X = F)", "ωB97M-V": 12.08, "PBE0-D3(BJ)": 12.01, "r²SCAN-D4": 11.87, "B2GP-PLYP-D3(BJ)": 12.25}, {"member": "e⁻ + ZrCpCl3 → ZrCl3⁺ + Cp + 2 e⁻ (X = Cl)", "ωB97M-V": 12.11, "PBE0-D3(BJ)": 11.99, "r²SCAN-D4": 11.81, "B2GP-PLYP-D3(BJ)": 12.27}, {"member": "e⁻ + ZrCpBr3 → ZrBr3⁺ + Cp + 2 e⁻ (X = Br)", "ωB97M-V": 12.0, "PBE0-D3(BJ)": 11.83, "r²SCAN-D4": 11.64, "B2GP-PLYP-D3(BJ)": 12.08}, {"member": "e⁻ + ZrCp(NH2)3 → Zr(NH2)3⁺ + Cp + 2 e⁻ (X = NH2, amido)", "ωB97M-V": 9.86, "PBE0-D3(BJ)": 9.71, "r²SCAN-D4": 9.63, "B2GP-PLYP-D3(BJ)": 10.02}, {"member": "e⁻ + ZrCp(NMe2)3 → Zr(NMe2)3⁺ + Cp + 2 e⁻ (X = NMe2, dimethylamido)", "ωB97M-V": 9.36, "PBE0-D3(BJ)": 9.15, "r²SCAN-D4": 9.02, "B2GP-PLYP-D3(BJ)": 9.38}, {"member": "e⁻ + ZrCp(OH)3 → Zr(OH)3⁺ + Cp + 2 e⁻ (X = OH, hydroxo)", "ωB97M-V": 10.27, "PBE0-D3(BJ)": 10.19, "r²SCAN-D4": 10.12, "B2GP-PLYP-D3(BJ)": 10.41}], "agreement": {"margin": 0.05, "all methods": {"on_each_member's_sign": {"agree": 8, "disagree": 0}, "on_each_pair's_order": {"agree": 25, "disagree": 0, "too_close_to_tell": 3}}, "PBE0-D3(BJ) against ωB97M-V": {"on_each_member's_sign": {"agree": 8, "disagree": 0}, "on_each_pair's_order": {"agree": 25, "disagree": 0, "too_close_to_tell": 3}, "mean_difference": -0.124, "mean_absolute_difference_as_percent_of_the_mean_size": 1.1, "mean_absolute_difference_in_changes_between_members_as_percent_of_their_mean_size": 6.1}, "r²SCAN-D4 against ωB97M-V": {"on_each_member's_sign": {"agree": 8, "disagree": 0}, "on_each_pair's_order": {"agree": 25, "disagree": 0, "too_close_to_tell": 3}, "mean_difference": -0.246, "mean_absolute_difference_as_percent_of_the_mean_size": 2.2, "mean_absolute_difference_in_changes_between_members_as_percent_of_their_mean_size": 9.0}, "B2GP-PLYP-D3(BJ) against ωB97M-V": {"on_each_member's_sign": {"agree": 8, "disagree": 0}, "on_each_pair's_order": {"agree": 25, "disagree": 0, "too_close_to_tell": 3}, "mean_difference": 0.134, "mean_absolute_difference_as_percent_of_the_mean_size": 1.2, "mean_absolute_difference_in_changes_between_members_as_percent_of_their_mean_size": 4.8}}}, {"quantity": "the threshold at 0 K of dissociative attachment, with the electron on what remains, in eV", "methods_and_checks": ["A threshold is the least energy that an electron has to bring for the parts at rest, with no barrier or resonance calculated, and a negative one means that the step gives out energy. Single points in PySCF, in a triple-zeta basis with diffuse functions (quadruple zeta for CCSD(T)), on ωB97X-D3(BJ) structures, with a shared spin–orbit shift and, unless the value is vertical, zero-point energy. A member may never have been made. Each ion has the lowest form that any start reached. Other isomers weren't searched for, and may lie lower. Thresholds of attachment aren't checked against measurements."], "members": [{"member": "e⁻ + ZrCpH3 → ZrH3⁻ + Cp (X = H)", "note": "The singlet of ZrH3⁻ lies too close to its triplet to be sure of its spin.", "ωB97M-V": 3.96, "PBE0-D3(BJ)": 3.84, "r²SCAN-D4": 3.68, "B2GP-PLYP-D3(BJ)": 4.23, "CCSD(T)": 4.11}, {"member": "e⁻ + ZrCpMe3 → ZrMe3⁻ + Cp (X = Me)", "ωB97M-V": 4.05, "PBE0-D3(BJ)": 3.96, "r²SCAN-D4": 3.85, "B2GP-PLYP-D3(BJ)": 4.1}, {"member": "e⁻ + ZrCpF3 → ZrF3⁻ + Cp (X = F)", "ωB97M-V": 3.18, "PBE0-D3(BJ)": 3.19, "r²SCAN-D4": 3.19, "B2GP-PLYP-D3(BJ)": 3.3}, {"member": "e⁻ + ZrCpCl3 → ZrCl3⁻ + Cp (X = Cl)", "note": "The methods disagree on the spin of ZrCl3⁻: the triplet is lower in PBE0-D3(BJ), by up to 0.02 eV. The relaxed ZrCl3⁻ is taken as the singlet in every method. In the reference determinant of B2GP-PLYP-D3(BJ), ZrCl3⁻ is a mixture of spins (⟨S²⟩ is 0.62, against 0.00 for a pure singlet), which makes B2GP-PLYP-D3(BJ) less sure.", "ωB97M-V": 2.81, "PBE0-D3(BJ)": 2.89, "r²SCAN-D4": 2.75, "B2GP-PLYP-D3(BJ)": 3.14}, {"member": "e⁻ + ZrCpBr3 → ZrBr3⁻ + Cp (X = Br)", "note": "The singlet of ZrBr3⁻ lies too close to its triplet to be sure of its spin.", "ωB97M-V": 2.7, "PBE0-D3(BJ)": 2.69, "r²SCAN-D4": 2.57, "B2GP-PLYP-D3(BJ)": 3.08}, {"member": "e⁻ + ZrCp(NH2)3 → Zr(NH2)3⁻ + Cp (X = NH2, amido)", "ωB97M-V": 4.06, "PBE0-D3(BJ)": 3.96, "r²SCAN-D4": 3.89, "B2GP-PLYP-D3(BJ)": 4.08}, {"member": "e⁻ + ZrCp(NMe2)3 → Zr(NMe2)3⁻ + Cp (X = NMe2, dimethylamido)", "ωB97M-V": 4.12, "PBE0-D3(BJ)": 3.93, "r²SCAN-D4": 3.81, "B2GP-PLYP-D3(BJ)": 4.11}, {"member": "e⁻ + ZrCp(OH)3 → Zr(OH)3⁻ + Cp (X = OH, hydroxo)", "ωB97M-V": 3.73, "PBE0-D3(BJ)": 3.64, "r²SCAN-D4": 3.6, "B2GP-PLYP-D3(BJ)": 3.78}], "agreement": {"margin": 0.05, "all methods": {"on_each_member's_sign": {"agree": 8, "disagree": 0}, "on_each_pair's_order": {"agree": 22, "disagree": 4, "too_close_to_tell": 2}}, "PBE0-D3(BJ) against ωB97M-V": {"on_each_member's_sign": {"agree": 8, "disagree": 0}, "on_each_pair's_order": {"agree": 25, "disagree": 0, "too_close_to_tell": 3}, "mean_difference": -0.0637, "mean_absolute_difference_as_percent_of_the_mean_size": 2.4, "mean_absolute_difference_in_changes_between_members_as_percent_of_their_mean_size": 14.8}, "r²SCAN-D4 against ωB97M-V": {"on_each_member's_sign": {"agree": 8, "disagree": 0}, "on_each_pair's_order": {"agree": 25, "disagree": 1, "too_close_to_tell": 2}, "mean_difference": -0.159, "mean_absolute_difference_as_percent_of_the_mean_size": 4.5, "mean_absolute_difference_in_changes_between_members_as_percent_of_their_mean_size": 18.9}, "B2GP-PLYP-D3(BJ) against ωB97M-V": {"on_each_member's_sign": {"agree": 8, "disagree": 0}, "on_each_pair's_order": {"agree": 22, "disagree": 3, "too_close_to_tell": 3}, "mean_difference": 0.151, "mean_absolute_difference_as_percent_of_the_mean_size": 4.3, "mean_absolute_difference_in_changes_between_members_as_percent_of_their_mean_size": 26.3}}}]}